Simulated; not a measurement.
{"formula": "Ba5Ta4O15", "space_group": "P-3m1", "property": "the electronic and static permittivities, Born charges and optical vibrations at Γ", "method": {"name": "the dielectric response, starting from the crystal as relaxed in B3LYP", "program": "our DFT code", "run_in": "B3LYP", "by_quantity": ["birefringence: B3LYP, of the electrons alone, at long wavelengths; in size", "refractive index: B3LYP, of the electrons alone, at long wavelengths"], "in_general": "Perturbation theory gives the electronic permittivity and, except in most magnets, the Born charges. Where it can't take the ground state's functional, another stands in. Harmonic vibrations give the ions' part. Against measurements, r²SCAN's electronic permittivity was typically 5% off (HSE06's 2%), at worst 31% high or 66% low, and the top frequency 3%. Across 120 crystals, r²SCAN's static permittivity was typically 4% off below 20, and 21% above. Our DFT code gives the electrons' response and force constants. A repeat uses VASP. Our own scripts take slopes where runs give only forces or Berry phases, impose symmetry and sum rules, find the modes, and apply Gonze and Lee's formulas.", "caveats": ["Our DFT code calculated the response to a field and the vibrations at Γ by perturbation theory in B3LYP, for the relaxed crystal. The force constants come from a coarser k-mesh than usual, and are corrected by the change that r²SCAN shows between the two. The field's k-mesh was a little too coarse. So the response is corrected by two thirds of the change that r²SCAN shows from that mesh to a converged one, since HSE06's electronic permittivity changed by about that share in our tests.", "Those differ slightly, which adds to the error of any difference between the runs, and can by itself fail a check."]}, "values": {"electronic_permittivity": 4.12, "static_permittivity": 57.6, "refractive_index": 2.029, "birefringence": 0.106, "lowest_optical_vibration_at_Γ_in_cm⁻¹": 56, "highest_vibration_at_Γ_without_the_longitudinal_shift_in_cm⁻¹": 858, "highest_vibration_at_Γ_with_the_longitudinal_shift_in_cm⁻¹": 862}, "structure": {"cell": {"a": 5.853, "c": 12.004}, "sites": [["Ba", "1a", 0, 0, 0], ["Ba", "2d", "1/3", "2/3", 0.2112], ["Ba", "2d", "1/3", "2/3", 0.5651], ["Ta", "2c", 0, 0, 0.3118], ["Ta", "2d", "1/3", "2/3", 0.8968], ["O", "3e", 0.5, 0, 0], ["O", "6i", 0.162, 0.838, 0.3838], ["O", "6i", 0.1696, 0.8304, 0.8108]], "relaxed_in": "B3LYP", "starting_structure": "a measured one from the Crystallography Open Database"}, "notes_on_the_results": {"notes": ["Our DFT code calculated the response to a field and the vibrations at Γ by perturbation theory in B3LYP, for the relaxed crystal. The force constants come from a coarser k-mesh than usual, and are corrected by the change that r²SCAN shows between the two. The field's k-mesh was a little too coarse. So the response is corrected by two thirds of the change that r²SCAN shows from that mesh to a converged one, since HSE06's electronic permittivity changed by about that share in our tests. Uncorrected, its mean is 4.09.", "Electronic permittivity ε∞, with the ions held: 4.26 in the plane of a and b and 3.83 along c, with a mean of 4.12. Well below the gap and above the vibrations, the mean gives a refractive index of 2.029, and the birefringence is 0.106, with the lower index for a field along c.", "Born charges in e, as means over directions, with their range over an element's sites: Ba +2.62 to +3.04, Ta +5.74 to +6.93, O −2.89 to −2.39.", "Static permittivity, with the ions free and the cell held: 75.8 in the plane of a and b and 21.1 along c, with a mean of 57.6. Of the 53.5 that the ions add to the mean, 18.3 comes from the vibration at 118 cm⁻¹ (kinetic energy 56% O and 43% Ba), 17.4 from that at 56 cm⁻¹ (73% Ba, 14% Ta and 13% O) and 8.81 from that at 166 cm⁻¹ (56% Ta and 36% O). The polar vibrations' mean frequency, weighted by what each adds and taken over inverse squares, is 83 cm⁻¹.", "Optical vibrations at Γ, without the longitudinal shift, run from 56 to 858 cm⁻¹, and number 69. The lowest one's kinetic energy is 73% Ba, 14% Ta and 13% O, and the highest one's 98% O. With the field that a long polar wave brings, the highest frequency in any direction is 862 cm⁻¹."]}, "run_times": {"this_calculation": ["Our DFT code, B3LYP DFPT Γ-point phonons with their ground state (24 atoms, 18 k-points): 18 min on 32 vCPUs (Intel Xeon).", "Our DFT code, r²SCAN DFPT Γ-point phonons with their ground state, 2 runs (24 atoms): 22 s (18 k-points) and 28 s (36 k-points) on 16 vCPUs (AMD EPYC).", "Our DFT code, B3LYP single point (24 atoms, 9 k-points): 14 s on 16 vCPUs (AMD EPYC).", "Our DFT code, B3LYP DFPT permittivity and Born charges with their ground state (24 atoms, 9 k-points): 84 s on 16 vCPUs (AMD EPYC).", "Our DFT code, r²SCAN DFPT permittivity and Born charges with their ground state (24 atoms, 9 k-points): 50 s on 4 vCPUs (AMD EPYC).", "Our DFT code, r²SCAN DFPT permittivity and Born charges with their ground state (24 atoms, 36 k-points, further k-points of its own for the field's response): 28 s on 16 vCPUs (AMD EPYC).", "Together these used 11 vCPU-hours."]}}